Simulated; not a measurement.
{"formula": "V2CrNi9", "space_group": "P4/mmm", "property": "orbital make-up of the electronic states", "method": {"name": "r²SCAN, with Löwdin's projections of the states", "program": "our DFT code", "known_error": "In our tests on 61 crystals, our DFT code and VASP agreed within 0.05 eV on a centre and 1 point on a share nine times in ten, but another choice of orbitals often changes a share by 10 to 60% of itself, and typically moves a centre by 0.1 eV, or by 0.3 for an early metal's d and 0.7 for a metal's p."}, "notes": ["Our DFT code projects the states on free atoms' orbitals, made orthogonal by Löwdin's method, and our own script averages over energy, so counts and shares are approximate.", "A shell's centre is the mean energy of the middle 80% of its filled states, over all its element's atoms, and its marks are the means around their 10% and 90% points. Its count includes its share of the bonds, so a formally empty shell has one too.", "Energies are from the Fermi level, and states are counted down to −12 eV, or −17 for V 3d and Cr 3d. A shell may have gaps between its marks, so its centre is a mean and needn't be a level. Weight in a distant band can pull a mark far out, and the centre too.", "Densities of states are of both spins, and are converged to about 5%, except beside narrow peaks and in dips. Those at the Fermi level are averaged over about 0.1 eV, so beside a steep edge they take in its tail.", "The rest of the states lies in shells that aren't named, such as most elements' outer s, or in no orbital, as between the atoms. Most metals' empty p shells aren't projected on, so their neighbours' counts and shares take in part of that weight.", "The remaining notes are on the crystal's structure and ground state.", "r²SCAN puts the magnetic metals Cr, Fe and Co too low in energy beside many of their compounds, so one that has been made can seem unstable, most of all where that element is among its competing phases.", "r²SCAN can give a metal moments that are too large, or that the real one lacks, and can choose the wrong order."], "structure": {"cell": {"a": 3.535, "c": 10.553}, "sites": [["V", "2g", 0, 0, 0.3296], ["Cr", "1a", 0, 0, 0], ["Ni", "1c", 0.5, 0.5, 0], ["Ni", "2e", 0, 0.5, 0.5], ["Ni", "2h", 0.5, 0.5, 0.3369], ["Ni", "4i", 0, 0.5, 0.1729]], "relaxed_in": "r²SCAN", "starting_structure": "a calculated one from the Alexandria database"}, "values": {"filled_shells": {"V 3d": {"electrons_per_atom": 3.9, "centre_eV": -2.96, "lower_mark_eV": -5.0, "upper_mark_eV": -0.7}, "Cr 3d": {"electrons_per_atom": 5.1, "centre_eV": -2.06, "lower_mark_eV": -4.5, "upper_mark_eV": -0.3}, "Ni 3d": {"electrons_per_atom": 8.8, "centre_eV": -2.42, "lower_mark_eV": -4.2, "upper_mark_eV": -0.9}}, "states_at_the_fermi_level_per_eV_per_atom": 0.49, "mean_states_per_eV_per_atom_in_ranges_from_the_fermi_level": {"−1.5 to 0 eV": 1.3, "−0.3 to 0 eV": 0.68, "0 to 0.3 eV": 0.78, "0 to 1.5 eV": 1.1}, "shares_at_the_fermi_level_percent": {"Ni 3d": 43, "V 3d": 31, "Cr 3d": 15, "the rest": 10}, "states_at_the_fermi_level_per_eV_per_atom_of_its_element": {"V 3d": 0.93, "Cr 3d": 0.87, "Ni 3d": 0.29}}, "ground_state": {"method": "r²SCAN", "program": "our DFT code", "energy_above_hull_meV_per_atom": 28, "magnetic_order": "ferromagnetic"}, "notes_on_the_results": {"notes": ["Within 1.5 eV of the Fermi level the density of states, per eV and atom and averaged over about 0.1 eV, is highest (2.29) at the lower end of that range. Within 1.5 eV of the Fermi level it is lowest (0.49) at −0.05 eV."]}, "run_times": {"this_property": ["Our DFT code, r²SCAN single point with density of states (12 atoms, 400 k-points, 2,527-point k-mesh for the density of states, spin-polarised): 64 s on 16 vCPUs (AMD EPYC)."]}}